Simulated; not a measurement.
{"formula": "V12PtAl3", "space_group": "Pmmm", "property": "plasma frequency and Fermi velocity", "method": {"name": "r²SCAN", "program": "The DFT code and BoltzTraP2 26.3.1", "known_error": "In our tests on 28 metals, its plasma frequencies missed the measured ones by 13% in the median and were mostly too high, most of all in the magnets Fe and FeSn, at 1.7 and 2.6 times the measured."}, "notes": ["BoltzTraP2 interpolated the bands from 420 irreducible k-points. The sums over the Fermi surface are at 300 K, without spin–orbit coupling. The plasma frequency is Drude's, unscreened. All electrons are taken to have one mean free path λ, which isn't calculated. Correlations that make electrons heavier are left out.", "These are the figures of the magnetic order that is given, and can change much with that order.", "The remaining notes are on the crystal's structure and ground state.", "r²SCAN can give a metal moments that are too large, or that the real one lacks, and can choose the wrong order."], "structure": {"cell": {"a": 4.787, "b": 4.764, "c": 9.615}, "sites": [["V", "2m", 0, 0.2493, 0], ["V", "2n", 0, 0.2471, 0.5], ["V", "2s", 0.5, 0, 0.1203], ["V", "2s", 0.5, 0, 0.3673], ["V", "4x", 0.2551, 0.5, 0.2499], ["Pt", "1f", 0.5, 0.5, 0], ["Al", "1h", 0.5, 0.5, 0.5], ["Al", "2q", 0, 0, 0.2506]], "relaxed_in": "r²SCAN", "starting_structure": "a calculated one from the Alexandria database"}, "values": {"plasma_frequency_eV": 1.99, "rms_fermi_velocity_1e5_m_per_s": 1.37, "resistivity_times_mean_free_path_1e-16_ohm_m2": 18.5, "lowest_plasma_frequency_eV": 1.79, "highest_plasma_frequency_eV": 2.2, "resistivity_times_mean_free_path_along_best_axis_1e-16_ohm_m2": 15.2, "resistivity_times_mean_free_path_along_worst_axis_1e-16_ohm_m2": 22.1}, "ground_state": {"method": "r²SCAN", "program": "dft", "energy_above_hull_meV_per_atom": 65, "magnetic_order": "antiferromagnetic"}, "notes_on_the_results": {"notes": ["The plasma frequency is 2.20 eV along a, 1.94 along b and 1.79 along c, with a root mean square of 1.99. On their own k-mesh, these sums have 1.10 states per eV and atom at the Fermi level.", "The resistivity times λ is 15.2 × 10⁻¹⁶ Ω m² along a, 19.5 along b and 22.1 along c, with a harmonic mean of 18.5."]}, "run_times": {"this_property": ["r²SCAN single point with band energies, 5 runs (16 atoms, 432 k-points, spin-polarised): from 57 s (bands at 69 k-points) to 2.2 min (bands at 320 k-points) on 16 vCPUs (AMD EPYC), summing to 8.1 min.", "BoltzTraP2, band interpolation and Boltzmann transport, 3 runs (16 atoms, 24 bands): from 6 s (69 irreducible k-points) to 10 s (420 irreducible k-points) on 4 vCPUs (AMD EPYC), summing to 23 s.", "Together these used 2.2 vCPU-hours."]}}